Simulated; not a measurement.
{"property": "formation energy and charge levels of a defect in a 2D semiconductor or insulator", "host": "monolayer HfS₂ (1T)", "formula": "HfS2", "defect": "an adatom of B", "symbol": "B_ad", "series": ["Adatoms on monolayer HfS₂, with what is put in changing", "Monolayers with B as an adatom, with the host changing"], "method": "Plane-wave PAW DFT in our DFT code, on a free-standing monolayer that repeats only in its plane, with no symmetry and no vibrations. r²SCAN+rVV10 made 107 rough relaxations in a cell of 36 sites at one k-point, from different sites, remade bonds, random moves and net spins, and from the lowest neutral shapes among 120 relaxations in a learned potential. The search had no starts from the learned potential PET-MAD. In 3,051 other cases its starts gave a neutral form over 0.1 eV (4% of a typical gap) below the other first starts' in 1.0%, and such a form of another defect in 2.4%. That test covered only neutral states. r²SCAN+rVV10 relaxed the lowest few at each charge in the main cell of 108 sites at Γ, and HSE06, which has no dispersion here, relaxed the lowest few of those, and each charge's shape at the next. r²SCAN+rVV10 also tried HSE06's lowest. rev-vdW-DF2 relaxed only r²SCAN+rVV10's lowest, or failing that HSE06's. Each of these three functionals has its own lattice, which is held. Forces were brought under 0.025 eV/Å. The charges from −2 to +2 were tried. The screened hybrid is a single point on HSE06's structure. It is r²SCAN with a share of exact exchange that follows the sheet's calculated screening, from 10% at short range to 100% at long range. Spin–orbit coupling is only in the values that name it, which are single points with any moment along the normal. Each listed charge's lowest state in the main cell was tested by our DFT code's search for lower electronic states. A charged cell is corrected to a lone defect by our own form of the dielectric-slab correction (after Komsa and others, Phys. Rev. X 4, 031044), with r²SCAN+rVV10's static polarisabilities and the far atoms' potentials.", "lab_check_and_known_error": "This kind missed its lab check for levels, sites and ionisation energies, and passed it for the type of doping. The levels were measured by tunnelling in Mo and W dichalcogenides on substrates, while these sheets are free, and are themselves uncertain by 0.1 to 0.35 eV. With spin–orbit shifts added, HSE06's one-electron levels missed 21 measured depths by 0.30 eV on average (14% of the gap, against a mark of 10%), mostly by being shallower, and ordered 87% of clearly different pairs rightly. Its charge transition levels missed 12 by 0.29 eV (15%), the screened hybrid's by 0.27 (14%), and both ordered only 55% rightly. HSE06 had the measured type of doping in 24 of 26 cases, and the site, shape or spin in 10 of 14, some of them measured on thicker crystals, and two hosts' ionisation energies missed by 3% on average. Before doubtful measurements were set aside those were 25 of 29, 10 of 15 and, for three hosts, 6%. No formation energy was checked against a measurement. In r²SCAN+rVV10, and mostly in Mo and W dichalcogenides, a cell about twice as large moved formation energies and levels by 0.02 eV on average (under 1% of the mean energy or gap), though a shallow carrier's can move by 0.2. In that functional VASP repeated 49 formation energies to 0.02 eV on average (0.7% of their mean size), and 99 levels to under 0.01 eV (0.3% of the gap). In 59 cases from across this kind, a search with three times the starts found an HSE06 state that was over 0.1 eV lower (4% of a typical gap) at 10 of 195 charges, by up to 0.85 eV, though at none in a Mo or W dichalcogenide.", "definitions": "A defect counts as named while its guests stay near their sites and no other atom leaves its own by most of a bond. Other defects of the same atoms, such as swaps, weren't searched in full. Charge transition levels are thermodynamic, between the lowest shapes and spins found at each charge, and include the weakly screened energy of charging a sheet in vacuum. Of the band gaps, only the screened hybrid's and G₀W₀'s have that energy too, so a level just beyond another method's edge (a negative depth) can be inside a free sheet's gap. The screened hybrid's depths can be a few tenths of an eV too large, as its gap is mostly wider than G₀W₀'s and lacks spin–orbit coupling. A substrate or a dielectric would narrow the gap, and make donors and acceptors shallower. A carrier spreads over the cell if its mean weight on the outer half of the atoms is over 60% of that on all. A charge that is only such a carrier isn't counted, and a method that doesn't hold a charge has no value for its levels. A defect that is positive at mid-gap acts as a donor, and one that is negative as an acceptor, while a neutral one may still be a deep trap. There two charges are given where a level lies within 0.1 eV, and a neutral defect's spread carrier counts as given up. The screening length is 2π times the in-plane polarisability. One-electron levels are Kohn–Sham eigenvalues above that method's valence band, aligned by the far atoms with no charge correction. They're among the ten bands on either side of the last filled one, less those that spread over the cell. Without spin or spin–orbit coupling each holds two electrons. HSE06's solid reservoirs have r²SCAN+rVV10's cells, which are scaled to its own minimum unless they hold layers, chains or molecules. In a limit that is rich in one of the host's elements, the monolayer sets the other's, and no further compound is considered. A method in which the monolayer is unstable against its elements has no such limits. Heights count from the bent sheet, and nearest atoms are in Å from the defect's middle, with z along the normal. Moments are Hirshfeld's. A small v is a vacancy.", "notes": ["The charge +3 wasn't tried, and may be stable too."], "host_values": {"lattice_constants_Å": {"HSE06": [3.649], "r²SCAN+rVV10": [3.633], "rev-vdW-DF2": [3.629]}, "bonds_in_HSE06_Å": {"Hf–S": [2.55]}, "band_gap_eV": {"HSE06": 2.18, "screened hybrid": 3.05, "r²SCAN+rVV10": 1.63, "rev-vdW-DF2": 1.22, "r²SCAN+rVV10 with spin–orbit coupling": 1.56, "G₀W₀ from r²SCAN, on HSE06's structure": 3.04}, "valence_band_from_the_vacuum_eV": {"HSE06": -7.06, "screened hybrid": -7.5, "r²SCAN+rVV10": -6.71, "rev-vdW-DF2": -6.52, "r²SCAN+rVV10 with spin–orbit coupling": -6.64}, "static_screening_length_in_r²SCAN+rVV10_Å": 101.8, "carriers_trapped_by_the_perfect_sheet": {"about": "In the same cells and methods, the sheet with no defect was searched for a pair of holes or of electrons that traps itself, from joined atoms and broken bonds, and in HSE06 for a single carrier, from a few distortions. A positive depth means that they are lower trapped than in the band, and a negative one that the state is metastable. No barrier to trapping was calculated, and none of this was checked against a measurement.", "states": [{"carriers": "two holes", "structure_in_HSE06": "Of the host's atoms, these have drawn together: S–S from 3.65 to 2.09 Å. Of the host's atoms, these have drawn apart: Hf–S from 2.55 to 3.66 Å (×2). The sheet bends by 0.2 Å across the cell.", "transition": "(+2/0)", "above_the_valence_band_eV": {"HSE06": -0.27, "screened hybrid": 0.06, "r²SCAN+rVV10": -0.7}}]}, "formation_energy_eV_per_formula_unit": {"HSE06": -5.32, "r²SCAN+rVV10": -5.21, "rev-vdW-DF2": -4.72}}, "formation_energy_when_neutral_eV": {"caution": "Some of these results are doubtful; see the notes after them.", "from α-B": {"HSE06": 3.32, "r²SCAN+rVV10": 3.17, "rev-vdW-DF2": 2.66}, "notes_on_the_results": {"caution": ["The defect overlaps its images, so this value depends on the cell's size. In r²SCAN+rVV10 it moves by +0.14 eV from Γ to the zone's boundary. In r²SCAN+rVV10 and rev-vdW-DF2 a carrier spreads over the cell, unlike in HSE06."]}}, "energy_released_as_the_free_neutral_atom_joins_the_sheet_eV": {"HSE06": 2.89, "r²SCAN+rVV10": 3.13, "rev-vdW-DF2": 3.53}, "charge_with_the_Fermi_level_at_mid_gap": {"HSE06": "+2 or +1", "screened hybrid": "+2 or +1", "r²SCAN+rVV10": "+2 or +1", "rev-vdW-DF2": "+1"}, "charges_stable_within_the_gap": {"HSE06": [2, 1, -1], "screened hybrid": [2, 1, -1, -2]}, "charge_transition_levels": [{"transition": "(+2/+1)", "caution": "Some of these results are doubtful; see the notes after them.", "from_the_vacuum_eV": {"HSE06": -5.97, "screened hybrid": -5.92, "r²SCAN+rVV10": -5.97, "rev-vdW-DF2": -6.17, "r²SCAN+rVV10 with spin–orbit coupling": -5.96}, "above_the_valence_band_eV": {"HSE06": 1.09, "screened hybrid": 1.58, "r²SCAN+rVV10": 0.74, "rev-vdW-DF2": 0.35, "r²SCAN+rVV10 with spin–orbit coupling": 0.68}, "below_the_conduction_band_eV": {"HSE06": 1.09, "screened hybrid": 1.48, "r²SCAN+rVV10": 0.88, "rev-vdW-DF2": 0.87, "r²SCAN+rVV10 with spin–orbit coupling": 0.88}, "notes_on_the_results": {"caution": ["At the charge +2 the adatom has sunk in and pushed the atom under it towards the other face, nearly as a split interstitial, so this level may join two forms."]}}, {"transition": "(+1/0)", "caution": "Some of these results are doubtful; see the notes after them.", "from_the_vacuum_eV": {"HSE06": -5.18, "screened hybrid": -5.2, "r²SCAN+rVV10": -5.32, "rev-vdW-DF2": -5.52, "r²SCAN+rVV10 with spin–orbit coupling": -5.31}, "above_the_valence_band_eV": {"HSE06": 1.88, "screened hybrid": 2.3, "r²SCAN+rVV10": 1.39, "rev-vdW-DF2": 1.0, "r²SCAN+rVV10 with spin–orbit coupling": 1.33}, "below_the_conduction_band_eV": {"HSE06": 0.3, "screened hybrid": 0.76, "r²SCAN+rVV10": 0.24, "rev-vdW-DF2": 0.22, "r²SCAN+rVV10 with spin–orbit coupling": 0.24}, "notes_on_the_results": {"caution": ["In r²SCAN+rVV10, rev-vdW-DF2 and r²SCAN+rVV10 with spin–orbit coupling a carrier spreads over the cell, unlike in HSE06. In HSE06 the charge 0 is never the lowest (negative U)."]}}, {"transition": "(0/-1)", "caution": "Some of these results are doubtful; see the notes after them.", "from_the_vacuum_eV": {"HSE06": -5.2, "screened hybrid": -5.38, "r²SCAN+rVV10": -5.14, "rev-vdW-DF2": -4.95, "r²SCAN+rVV10 with spin–orbit coupling": -5.15}, "above_the_valence_band_eV": {"HSE06": 1.86, "screened hybrid": 2.11, "r²SCAN+rVV10": 1.57, "rev-vdW-DF2": 1.57, "r²SCAN+rVV10 with spin–orbit coupling": 1.49}, "below_the_conduction_band_eV": {"HSE06": 0.32, "screened hybrid": 0.94, "r²SCAN+rVV10": 0.05, "rev-vdW-DF2": -0.34, "r²SCAN+rVV10 with spin–orbit coupling": 0.07}, "notes_on_the_results": {"caution": ["In r²SCAN+rVV10, rev-vdW-DF2 and r²SCAN+rVV10 with spin–orbit coupling a carrier spreads over the cell, unlike in HSE06. In HSE06 the charge 0 is never the lowest (negative U)."]}}, {"transition": "(-1/-2)", "caution": "Some of these results are doubtful; see the notes after them.", "from_the_vacuum_eV": {"HSE06": -4.74, "screened hybrid": -4.77, "r²SCAN+rVV10": -4.77, "rev-vdW-DF2": -4.93, "r²SCAN+rVV10 with spin–orbit coupling": -4.77}, "above_the_valence_band_eV": {"HSE06": 2.32, "screened hybrid": 2.73, "r²SCAN+rVV10": 1.94, "rev-vdW-DF2": 1.59, "r²SCAN+rVV10 with spin–orbit coupling": 1.88}, "below_the_conduction_band_eV": {"HSE06": -0.13, "screened hybrid": 0.33, "r²SCAN+rVV10": -0.31, "rev-vdW-DF2": -0.37, "r²SCAN+rVV10 with spin–orbit coupling": -0.31}, "notes_on_the_results": {"caution": ["At the charge -2 the same atoms were 1.0 eV lower as another defect, in r²SCAN+rVV10's rough search, though against the neutral state the counted one then gained most of that in the main cell."]}}, {"transition": "(+1/-1)", "from_the_vacuum_eV": {"HSE06": -5.19, "screened hybrid": -5.29, "r²SCAN+rVV10": -5.23, "rev-vdW-DF2": -5.24, "r²SCAN+rVV10 with spin–orbit coupling": -5.23}, "above_the_valence_band_eV": {"HSE06": 1.87, "screened hybrid": 2.2, "r²SCAN+rVV10": 1.48, "rev-vdW-DF2": 1.28, "r²SCAN+rVV10 with spin–orbit coupling": 1.41}, "below_the_conduction_band_eV": {"HSE06": 0.31, "screened hybrid": 0.85, "r²SCAN+rVV10": 0.15, "rev-vdW-DF2": -0.06, "r²SCAN+rVV10 with spin–orbit coupling": 0.15}}], "agreement_of_the_methods": "HSE06, r²SCAN+rVV10 and rev-vdW-DF2 agree on the sign of the formation energy from the elements, and span 0.66 eV, or 20% of the largest. HSE06, screened hybrid, r²SCAN+rVV10 and rev-vdW-DF2 agree on its charge at mid-gap, though a level lies close to there. From the vacuum, the 4 functionals' (+2/+1) levels span 0.25 eV, or 11% of HSE06's gap. From the vacuum, the 4 functionals' (+1/0) levels span 0.34 eV, or 16% of HSE06's gap. From the vacuum, the 4 functionals' (0/-1) levels span 0.43 eV, or 20% of HSE06's gap. From the vacuum, the 4 functionals' (-1/-2) levels span 0.19 eV, or 9% of HSE06's gap. From the vacuum, the 4 functionals' (+1/-1) levels span 0.10 eV, or 5% of HSE06's gap.", "states": [{"charge": 2, "method": "HSE06", "net_spin_μB": 1, "structure": "One B lies 0.17 Å beyond the sheet's outer plane of atoms, in line with a site of Hf along the normal, with 3 S at 1.85 Å and 1 Hf at 2.30 Å. The sheet bends by 0.4 Å across the cell.", "largest_moments_μB": ["Hf 0.24", "B 0.21", "S 0.08", "S 0.08", "S 0.08"], "Bader_charges_e": ["B +1.32"], "one_electron_levels_in_the_gap_eV": {"HSE06": ["1.22: up, filled, 53% on S, 27% on Hf, 20% on B", "2.11: down, empty, 50% on Hf, 44% on S, 6% on B"], "r²SCAN+rVV10 with spin–orbit coupling": ["0.98: filled", "1.50: empty"]}, "charge_correction_eV": 1.93, "nearest_atoms": ["B 0.00 0.00 1.27", "S 0.00 1.84 1.08", "S 1.59 -0.92 1.08", "S -1.59 -0.92 1.08", "Hf 0.00 0.00 -1.03", "S 1.99 1.15 -1.88", "S 0.00 -2.31 -1.88", "S -2.00 1.15 -1.88"], "next_states_found": [{"higher_by_eV": {"HSE06": 0.07}, "net_spin_μB": 1, "structure": "One B lies 0.18 Å beyond the sheet's outer plane of atoms, in line with a site of S on the sheet's far side along the normal, with 3 S at 1.85 Å and 3 Hf at 2.76 Å. Of the host's atoms, these have drawn apart: Hf–S from 2.55 to 3.04 Å (×3). The sheet bends by 0.2 Å across the cell."}]}, {"charge": 1, "method": "HSE06", "net_spin_μB": 0, "structure": "One B lies 1.37 Å from the sheet's middle plane, in line with a site of S on the sheet's far side along the normal, with 3 S at 1.90 Å and 3 Hf at 2.52 Å. The sheet bends by 0.2 Å across the cell.", "Bader_charges_e": ["B +0.86"], "one_electron_levels_in_the_gap_eV": {"HSE06": ["0.89: filled, 53% on S, 29% on Hf, 19% on B"], "r²SCAN+rVV10 with spin–orbit coupling": ["0.72 (×2): filled"]}, "charge_correction_eV": 0.47, "nearest_atoms": ["B 0.00 0.00 1.20", "S -1.63 0.94 1.45", "S 1.63 0.94 1.45", "S 0.00 -1.88 1.45", "Hf -1.72 -0.99 -0.35", "Hf 1.72 -0.99 -0.35", "Hf 0.00 1.99 -0.35", "S 0.00 0.00 -1.98"], "next_states_found": [{"higher_by_eV": {"HSE06": 0.05}, "net_spin_μB": 0, "structure": "One B lies 1.21 Å from the sheet's middle plane, in a hollow, with 3 S at 1.86 and 1.93 (×2) Å and 1 Hf at 2.22 Å. Of the host's atoms, these have drawn apart: Hf–S from 2.55 to 3.59 Å. The sheet bends by 0.4 Å across the cell."}]}, {"charge": 0, "method": "HSE06", "net_spin_μB": 1, "structure": "One B lies 1.39 Å from the sheet's middle plane, in line with a site of S on the sheet's far side along the normal, with 3 S at 1.90 Å and 3 Hf at 2.49 (×2) and 2.54 Å. The sheet bends by 0.2 Å across the cell.", "largest_moments_μB": ["Hf 0.20", "Hf 0.20", "Hf 0.08"], "Bader_charges_e": ["B +0.83"], "one_electron_levels_in_the_gap_eV": {"HSE06": ["0.79: up, filled, 52% on S, 29% on Hf, 19% on B", "1.80: up, filled, 60% on Hf, 39% on S", "0.83: down, filled, 52% on S, 28% on Hf, 19% on B"], "r²SCAN+rVV10 with spin–orbit coupling": ["0.67 (×2): filled"]}, "nearest_atoms": ["B 0.00 0.00 1.23", "S 0.00 -1.89 1.45", "S -1.64 0.94 1.45", "S 1.63 0.94 1.53", "Hf 1.70 -0.93 -0.34", "Hf 0.04 1.94 -0.33", "Hf -1.73 -0.99 -0.34", "S -0.08 -0.05 -1.97"], "next_states_found": [{"higher_by_eV": {"HSE06": 0.08}, "net_spin_μB": 1, "structure": "One S lies 0.94 Å outwards and 0.74 Å sideways from a site of S, with 1 B at 1.67 Å and 2 Hf at 2.70 and 3.14 Å. From it, that site's other neighbours are 1 Hf at 3.98 Å. One B lies 0.09 Å inwards and 0.55 Å sideways from a site of S, with 1 S at 1.67 Å and 3 Hf at 2.32, 2.58 and 2.83 Å. The sheet bends by 0.2 Å across the cell."}, {"higher_by_eV": {"HSE06": 0.11}, "net_spin_μB": 1, "structure": "One B lies 1.23 Å from the sheet's middle plane, in a hollow, with 3 S at 1.86 and 1.93 (×2) Å and 1 Hf at 2.22 Å. Of the host's atoms, these have drawn apart: Hf–S from 2.55 to 3.58 Å. The sheet bends by 0.4 Å across the cell."}]}, {"charge": -1, "method": "HSE06", "net_spin_μB": 2, "structure": "One S lies 0.88 Å outwards and 0.86 Å sideways from a site of S, with 1 B at 1.71 Å and 2 Hf at 2.72 Å. From it, that site's other neighbours are 1 Hf at 3.95 Å. One B lies 0.12 Å inwards and 0.48 Å sideways from a site of S, with 1 S at 1.71 Å and 3 Hf at 2.25 and 2.51 (×2) Å. The sheet bends by 0.2 Å across the cell.", "largest_moments_μB": ["B 0.45", "Hf 0.28", "Hf 0.27", "Hf 0.27", "S 0.18", "S 0.06", "S 0.06"], "Bader_charges_e": ["S -1.20", "B +0.01"], "one_electron_levels_in_the_gap_eV": {"HSE06": ["0.94: up, filled, 40% on S, 35% on Hf, 25% on B", "1.07: up, filled, 39% on S, 38% on Hf, 23% on B", "2.04 (×2): down, empty, 48% on Hf, 38% on S, 14% on B"], "r²SCAN+rVV10 with spin–orbit coupling": ["0.78: filled", "0.87: filled", "1.42 (×2): empty"]}, "charge_correction_eV": 0.45, "nearest_atoms": ["S -0.58 -0.34 2.45", "B 0.58 0.34 1.40", "Hf 1.96 1.13 -0.20", "Hf -1.58 1.11 0.37", "Hf 0.17 -1.92 0.37", "S -1.76 -3.18 1.62", "S -3.63 0.07 1.61", "S 3.83 0.15 1.38", "S 2.05 3.24 1.38", "S -1.62 -0.93 -1.13", "S 1.92 -1.08 -1.38", "S 0.02 2.21 -1.38", "S 2.07 -3.06 1.61", "S -1.61 3.33 1.61"], "next_states_found": [{"higher_by_eV": {"HSE06": 0.1}, "net_spin_μB": 0, "structure": "One S lies 1.18 Å outwards and 0.87 Å sideways from a site of S, with 1 B at 1.68 Å and 1 Hf at 2.55 Å. From it, that site's other neighbours are 2 Hf at 3.68 and 3.76 Å. One B lies 0.06 Å inwards and 0.25 Å sideways from a site of S, with 1 S at 1.68 Å and 3 Hf at 2.38 (×2) and 2.49 Å."}, {"higher_by_eV": {"HSE06": 0.41}, "net_spin_μB": 2, "structure": "One B lies 1.39 Å from the sheet's middle plane, in line with a site of S on the sheet's far side along the normal, with 3 S at 1.91 Å and 3 Hf at 2.51 Å. The sheet bends by 0.2 Å across the cell."}]}, {"charge": -2, "method": "HSE06", "net_spin_μB": 1, "structure": "One S lies 0.88 Å outwards and 0.94 Å sideways from a site of S, with 1 B at 1.74 Å and 2 Hf at 2.58 and 2.72 Å. From it, that site's other neighbours are 1 Hf at 3.91 Å. One B lies 0.14 Å inwards and 0.44 Å sideways from a site of S, with 1 S at 1.74 Å and 3 Hf at 2.18, 2.37 and 2.45 Å. The sheet bends by 0.2 Å across the cell.", "largest_moments_μB": ["B 0.24", "Hf 0.20", "Hf 0.17", "S 0.09", "Hf 0.05"], "Bader_charges_e": ["S -1.19", "B -0.24"], "one_electron_levels_in_the_gap_eV": {"HSE06": ["1.09: up, filled, 38% on Hf, 37% on S, 25% on B", "1.19: up, filled, 40% on Hf, 35% on S, 25% on B", "1.28: down, filled, 40% on Hf, 34% on S, 25% on B", "2.09: down, empty, 50% on Hf, 37% on S, 13% on B"], "r²SCAN+rVV10 with spin–orbit coupling": ["0.89: filled", "1.01: filled", "1.08: filled", "1.47: empty"]}, "charge_correction_eV": 1.87, "nearest_atoms": ["S -0.63 -0.28 2.49", "B 0.63 0.28 1.43", "Hf 1.96 1.10 -0.09", "Hf 0.27 -1.84 0.44", "Hf -1.47 1.11 0.48", "S -3.63 0.08 1.65", "S -1.69 -3.18 1.66", "S -1.56 -0.91 -1.08", "S 2.11 3.26 1.44", "S 3.96 0.16 1.43", "S 1.99 -1.08 -1.35", "S 0.09 2.22 -1.34", "S 2.16 -3.08 1.65", "S -1.57 3.38 1.65"], "next_states_found": [{"higher_by_eV": {"HSE06": 0.78}, "net_spin_μB": 1, "structure": "One B lies 1.40 Å from the sheet's middle plane, in line with a site of S on the sheet's far side along the normal, with 3 S at 1.91 Å and 3 Hf at 2.51 Å. The sheet bends by 0.2 Å across the cell."}]}], "lowest_neutral_shapes_of_the_search": [{"method": "r²SCAN+rVV10, roughly, in the small cell", "above_the_lowest_eV": 0.0, "net_spin_μB": 1, "structure": "One B lies 1.40 Å from the sheet's middle plane, in line with a site of S on the sheet's far side along the normal, with 3 S at 1.90 and 1.92 (×2) Å and 3 Hf at 2.47, 2.49 and 2.54 Å."}, {"method": "r²SCAN+rVV10, roughly, in the small cell", "above_the_lowest_eV": 0.01, "net_spin_μB": 1, "structure": "One S lies 0.95 Å outwards and 0.77 Å sideways from a site of S, with 1 B at 1.67 Å and 2 Hf at 2.70 and 3.15 Å. From it, that site's other neighbours are 1 Hf at 3.98 Å. One B lies 0.12 Å inwards and 0.49 Å sideways from a site of S, with 1 S at 1.67 Å and 3 Hf at 2.31, 2.57 and 2.75 Å."}, {"method": "r²SCAN+rVV10, roughly, in the small cell", "above_the_lowest_eV": 0.04, "net_spin_μB": 1, "structure": "One S lies 1.17 Å outwards and 0.80 Å sideways from a site of S, with 1 B at 1.67 Å and 1 Hf at 2.65 Å. From it, that site's other neighbours are 2 Hf at 3.77 and 3.84 Å. One B lies 0.08 Å inwards and 0.28 Å sideways from a site of S, with 1 S at 1.67 Å and 3 Hf at 2.47, 2.51 and 2.57 Å."}, {"method": "r²SCAN+rVV10, roughly, in the small cell", "above_the_lowest_eV": 0.1, "net_spin_μB": 1, "structure": "One B lies 1.32 Å from the sheet's middle plane, in line with a site of Hf along the normal, with 3 S at 1.85 and 1.94 (×2) Å and 1 Hf at 2.23 Å. Of the host's atoms, these have drawn apart: Hf–S from 2.54 to 3.53 Å. The sheet bends by 0.2 Å across the cell."}], "run_times": ["r²SCAN+rVV10 single point in our DFT code (36 atoms): 14 s on 4 vCPUs (AMD EPYC).", "r²SCAN+rVV10 rough relaxations of the search, up to eight in turn, in our DFT code, 21 runs (37 atoms): 42 to 1,999 s each on 4 vCPUs (AMD EPYC 9755).", "relaxations with a learned potential, and not DFT (37 atoms): 7 s on one shared H100.", "r²SCAN+rVV10 single point in our DFT code, 7 runs (108 to 109 atoms): 43 to 352 s each on 16 vCPUs (AMD EPYC, AMD EPYC 9755).", "r²SCAN+rVV10 relaxation in our DFT code, 15 runs (109 atoms): 181 to 681 s each on 16 vCPUs (AMD EPYC 9755).", "HSE06 single point in our DFT code (108 atoms): 17 s on one H200.", "HSE06 relaxation in our DFT code, 16 runs (109 atoms): 15 to 44 s each on one H100.", "HSE06 search for a lower electronic state in our DFT code, 9 runs (109 atoms): 33 to 67 s each on one H100.", "r²SCAN+rVV10 search for a lower electronic state in our DFT code, 8 runs (109 atoms): 428 to 2,030 s each on 16 vCPUs (AMD EPYC 9755).", "screened hybrid single point in our DFT code (108 atoms): 38 s on one H200.", "screened hybrid single point with a search for a lower electronic state in our DFT code, 5 runs (109 atoms): 49 to 128 s each on one H100.", "rev-vdW-DF2 single point in our DFT code (108 atoms): 30 s on 16 vCPUs (AMD EPYC).", "rev-vdW-DF2 relaxation with a search for a lower electronic state in our DFT code, 5 runs (109 atoms): 158 to 451 s each on 16 vCPUs (AMD EPYC 9755).", "r²SCAN+rVV10 spin–orbit single point in our DFT code (108 atoms): 22 s on one H100.", "r²SCAN+rVV10 spin–orbit single point with a search for a lower electronic state in our DFT code, 5 runs (109 atoms): 22 to 41 s each on one H100."]}